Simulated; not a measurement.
{"formula": "CuAl", "space_group": "P4/mmm", "property": "orbital make-up of the electronic states", "method": {"name": "r²SCAN, with Löwdin's projections of the states", "program": "our DFT code", "known_error": "In our tests on 61 crystals, our DFT code and VASP agreed within 0.05 eV on a centre and 1 point on a share nine times in ten, but another choice of orbitals often changes a share by 10 to 60% of itself, and typically moves a centre by 0.1 eV, or by 0.3 for an early metal's d and 0.7 for a metal's p."}, "notes": ["Our DFT code projects the states on free atoms' orbitals, made orthogonal by Löwdin's method, and our own script averages over energy, so counts and shares are approximate.", "A shell's centre is the mean energy of the middle 80% of its filled states, over all its element's atoms, and its marks are the means around their 10% and 90% points. Its count includes its share of the bonds, so a formally empty shell has one too.", "Energies are from the Fermi level, and states are counted down to −12 eV, or −17 for Al 3p. A shell may have gaps between its marks, so its centre is a mean and needn't be a level. Weight in a distant band can pull a mark far out, and the centre too.", "Densities of states are of both spins, and are converged to about 5%, except beside narrow peaks and in dips. Those at the Fermi level are averaged over about 0.1 eV, so beside a steep edge they take in its tail."], "caution": "Some of these results are doubtful; see the notes after them.", "values": {"filled_shells": {"Cu 3d": {"electrons_per_atom": 9.7, "centre_eV": -4.62, "lower_mark_eV": -5.8, "upper_mark_eV": -3.5}, "Al 3p": {"electrons_per_atom": 2.5, "centre_eV": -4.97, "lower_mark_eV": -9.2, "upper_mark_eV": -1.4}}, "states_at_the_fermi_level_per_eV_per_atom": 0.27, "mean_states_per_eV_per_atom_in_ranges_from_the_fermi_level": {"−1.5 to 0 eV": 0.21, "−0.3 to 0 eV": 0.24, "0 to 0.3 eV": 0.29, "0 to 1.5 eV": 0.36}, "shares_at_the_fermi_level_percent": {"Al 3p": 26, "Cu 3d": 14, "the rest": 60}, "states_at_the_fermi_level_per_eV_per_atom_of_its_element": {"Cu 3d": 0.076, "Al 3p": 0.14}}, "structure": {"cell": {"a": 2.875, "c": 3.136}, "sites": [["Cu", "1a", 0, 0, 0], ["Al", "1d", 0.5, 0.5, 0.5]], "relaxed_in": "r²SCAN", "starting_structure": "a calculated one from the Alexandria database"}, "ground_state": {"method": "r²SCAN", "program": "our DFT code", "energy_above_hull_meV_per_atom": 69, "magnetic_order": "none"}, "notes_on_the_results": {"notes": ["Within 1.5 eV of the Fermi level the density of states, per eV and atom and averaged over about 0.1 eV, is highest (0.41) at +0.70 eV. Within 1.5 eV of the Fermi level it is lowest (0.19) at −1.00 eV.", "The rest of the states lies in shells that aren't named, such as most elements' outer s, or in no orbital, as between the atoms. At the Fermi level it is so large that the named shells are a poor description. Most metals' empty p shells aren't projected on, so their neighbours' counts and shares take in part of that weight.", "The remaining notes are on the crystal's structure and ground state.", "The crystal's relaxation moved far from the starting structure.", "The crystal lies 69 meV per atom above another structure of this formula, a measured one (COD 9017528) in space group C2/m."]}, "run_times": {"this_property": ["Our DFT code, r²SCAN single point with density of states (2 atoms, 1,584 k-points, 11,109-point k-mesh for the density of states): 8 s on 4 vCPUs (AMD EPYC)."]}}